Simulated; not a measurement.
{"formula": "Cd2SeS", "space_group": "P3m1", "property": "lattice thermal conductivity", "of": {"temperature_K": 600}, "method": {"name": "the phonons' Boltzmann equation with three-phonon, four-phonon and isotope scattering, and wave-like tunnelling between branches, on forces from r²SCAN+rVV10", "program": "The DFT code, phono3py 4.13 and FourPhonon 1.3, with our own scripts for the force constants", "known_error": "In our tests near 300 K, some in PBEsol, crystals that were too anharmonic for this method or had imaginary modes came out at 0.3 to 4 times the measured value."}, "notes": ["Se and S are ordered here on sites with like surroundings, over which a real sample may mix them at random. The conductivity is the ordered model's. Scattering by disorder is left out, so the disordered alloy's may be several times lower, above all where it mixes unlike masses.", "An element's sites are numbered in the order in which the structure lists them.", "Wavevectors q are in the reciprocal axes of the conventional cell.", "The remaining notes are on the crystal's structure and ground state.", "The gap in r²SCAN+rVV10 is typically 20 to 30% too narrow, by our tests."], "caution": "Some of these results are doubtful; see the notes after them.", "values": {"conductivity_W_per_m_K": null}, "structure": {"cell": {"a": 4.227, "c": 6.896}, "sites": [["Cd", "1a", 0, 0, 0], ["Cd", "1b", "1/3", "2/3", 0.4787], ["Se", "1a", 0, 0, 0.6162], ["S", "1b", "1/3", "2/3", 0.111]], "relaxed_in": "r²SCAN+rVV10", "starting_structure": "a calculated one from the Materials Project"}, "ground_state": {"method": "r²SCAN+rVV10", "program": "dft", "energy_above_hull_meV_per_atom": 7, "magnetic_order": "none"}, "notes_on_the_results": {"notes": ["The conductivity isn't settled, since in displacements as large as thermal motion's at 600 K the cubic forces are 34.6% of the harmonic ones, and we trust force constants of the lattice at rest only up to 30%. Its phonons' widths are on average 5.3% of their frequencies. The fitted force constants give no imaginary phonon.", "The solution itself came to 2.33 W/(m K), as a mean over directions. That and the figures below may be far off, and count as no values. In our tests, crystals that were too anharmonic mostly came out at 0.4 to 0.9 times their measured conductivities, but CuI at 4 times. The force constants were fitted to the forces in 150 randomly displaced supercells, with Born charges found by perturbation theory with r²SCAN.", "By direction, the solution came to 2.37 W/(m K) in the plane of a and b, and 2.27 along c.", "The heat capacity is 1.53 MJ/(m³ K). In displacements as large as classical thermal motion's, the cubic forces are 35% of the harmonic ones. The strongest bonds set that figure, which says little of a loosely held atom. Over all the modes, most of which carry little heat, the phonons' widths are on average 5.3% of their frequencies, and would be 2.5% without four-phonon scattering. Four-phonon collisions make 51% of the scattering of those that carry the heat.", "Half of the heat is carried by phonons below 28 cm⁻¹, and nine tenths below 77, in a spectrum that reaches 293 and whose widest gap runs from 136 to 175. Half is carried by free paths of over 35 nm, in modes that hold 1.0% of the heat capacity. Half is carried by phonons that are faster than 1.6 km/s, and half by those that live longer than 20 ps. These medians follow whichever modes still carry the heat, so more scattering can raise them.", "By frequency, in steps of 20 cm⁻¹ from zero, the shares of the heat are 31, 36, 19, 5, 3 and 5%, with 2% above 120. By branch, counted from the lowest at each wavevector, the first 6 carry 23, 32, 20, 6, 16 and 1%, and the other 6 together 1%.", "These are the 8 modes with the largest shares of the heat on this mesh of 3,971 wavevectors, each with its number of equivalent wavevectors, its frequency, speed and lifetime, and their joint share: branch 3 at q = (1/19, 0, 0), ×6, 19 cm⁻¹, 3.8 km/s, 77 ps, 5.5%; branch 3 at q = (0, 1/19, 1/11), ×6, 25 cm⁻¹, 3.8 km/s, 60 ps, 3.5%; branch 2 at q = (1/19, 0, 0), ×6, 8 cm⁻¹, 1.7 km/s, 210 ps, 2.9%; branch 3 at q = (1/19, 0, 1/11), ×6, 24 cm⁻¹, 3.7 km/s, 51 ps, 2.8%; branch 3 at q = (0, 0, 1/11), ×2, 19 cm⁻¹, 4.2 km/s, 97 ps, 2.8%; branch 1 at q = (1/19, 0, 0), ×6, 8 cm⁻¹, 1.6 km/s, 200 ps, 2.3%; branch 2 at q = (1/19, 0, 1/11), ×6, 12 cm⁻¹, 2.2 km/s, 90 ps, 1.9%; branch 2 at q = (0, 1/19, 1/11), ×6, 12 cm⁻¹, 2.3 km/s, 63 ps, 1.4%. The modes nearest Γ also stand for the longer waves that the mesh misses, so their shares, and those of the lowest frequencies, depend on the mesh. The four-phonon rates are sampled at random, so the lifetime and share of a mode that is scattered mostly that way can be far off.", "It would be 189% higher without four-phonon scattering, 1% higher with one isotope of each element, and 1% lower by relaxation times, which treat every collision as resisting the flow. The rise without four-phonon scattering is more than those collisions' share suggests, partly since it rests on modes with little other scattering, which are sampled coarsely. Tunnelling between modes gives 4% of it, or 0.10 W/(m K), which is left out of the shares of the heat above. Our own correction for the longest sound waves, which phono3py's mesh samples poorly, gives 10% of the conductivity. In grains of 100 nm, whose walls scatter every phonon, it is 1.55 W/(m K), or 67% as much. Of the heat in those grains, tunnelling aside, half is carried below 39 cm⁻¹ and nine tenths below 102, and the lowest three branches carry 65%. With the bulk crystal's tunnelling, the conductivity within such a grain is 1.61 W/(m K) along a, 1.61 along b and 1.42 along c. Tunnelling isn't calculated again for the mean values without four-phonon scattering, with one isotope of each element and in grains, but is held at 0.10 W/(m K).", "By the fitted force constants, the lowest optical mode at Γ is 35 cm⁻¹, moving the atoms mostly perpendicular to c, with 75% of its kinetic energy on Cd (47% on Cd1 and 28% on Cd2) and 15% on Se; and the lowest mode of the waves that double the cell, at A, is 27 cm⁻¹, moving the atoms mostly perpendicular to c, with 64% of its kinetic energy on Cd (55% on Cd2) and 34% on Se. Under 40 cm⁻¹ the fit can be off by tens of cm⁻¹, and can hide a weak instability.", "At 600 K its phonons are strongly damped. Heat then also shifts their frequencies, which is left out, and can change the value by a third or more.", "A separate calculation of its harmonic spectrum, by frozen waves, found no imaginary mode at its own wavevectors."]}, "run_times": {"this_property": ["Drawing of randomly displaced supercells: 1 s on 4 vCPUs (AMD EPYC).", "r²SCAN+rVV10 single point, 64 runs: from 9 s (28 atoms, 12 k-points) to 43 s (32 atoms, 36 k-points) on 16 vCPUs (AMD EPYC), summing to 16 min.", "r²SCAN+rVV10 single point, 90 runs: from 7 s (16 atoms, 2×2×2 k-mesh) to 49 s (24 atoms, 12 k-points) on 4 vCPUs (AMD EPYC), summing to 32 min.", "r²SCAN DFPT permittivity and Born charges with their ground state (4 atoms, 243 k-points, further k-points of its own for the field's response): 76 s on 4 vCPUs (AMD EPYC).", "phono3py and FourPhonon, phonon Boltzmann transport with three-phonon scattering and randomly sampled four-phonon processes, after a fit of force constants to given forces (4 atoms, 3,971 three-phonon q-points): 5.5 min on 16 vCPUs (AMD EPYC).", "Together these used 7.8 vCPU-hours."]}}